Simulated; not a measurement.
{"formula": "DyCoIn5", "space_group": "P4/mmm", "property": "shifts of the vibrations at Γ with pressure", "method": {"name": "harmonic modes at Γ, from force constants by perturbation theory in r²SCAN, in cells with 2% less and more volume, with the shape and atoms relaxed", "program": "Our DFT code, with our own scripts for the modes and their slopes", "known_error": "In our only test on a metal, Sb, the slope was nearly twice the measured one, while in 14 insulators without moments, half of 62 measured slopes, all under 10 cm⁻¹ per GPa, were met within 0.4."}, "notes": ["A Grüneisen parameter is −d ln ν/d ln V, and a slope is that times the frequency over the bulk modulus, both at zero pressure and 0 K.", "In our tests, two codes' Grüneisen parameters differed by up to 0.15 for lines above 170 cm⁻¹, and mostly by up to 0.4 for those from 90 to 150, and none under 90 was compared. For a line near 90 cm⁻¹ that pressure softens fast, they were −5.9 and −4.4.", "In our tests on 20 non-magnetic metals in r²SCAN, 1.5 times the k-points along each axis changed the highest line's Grüneisen parameter by 3% or less in 18, and by 10 and 14% in the other two.", "The k-points can move a metal's low modes far: in our tests a denser mesh raised one by half in one metal, and made a large imaginary one real in another.", "Our tests of these vibrations against measurement had no crystal with a partly filled 4f shell in the core.", "The remaining notes are on the crystal's structure and ground state.", "Dy is calculated as trivalent, with its 4f electrons held in the core, so their moment and levels are left out. Its PAW file is pslibrary's, regenerated with an added f projector that was set by agreement with VASP."], "caution": "Some of these results are doubtful; see the notes after them.", "structure": {"cell": {"a": 4.537, "c": 7.435}, "sites": [["Dy", "1a", 0, 0, 0], ["Co", "1b", 0, 0, 0.5], ["In", "1c", 0.5, 0.5, 0], ["In", "4i", 0, 0.5, 0.3072]], "relaxed_in": "r²SCAN", "starting_structure": "a calculated one from the Materials Project"}, "values": {"highest_mode_slope_cm-1_per_GPa": 5.6, "highest_mode_gruneisen_parameter": 2.19, "least_gruneisen_parameter_of_modes_from_50_cm-1": 1.2, "modes": [{"frequency_cm-1": 71, "symmetry": "Eg", "allowed_in": "Raman", "gruneisen_parameter": 1.6, "slope_cm-1_per_GPa": 1.4, "kinetic_energy_and_motion": "In 100%"}, {"frequency_cm-1": 83, "symmetry": "B2u", "allowed_in": "neither Raman nor infrared", "gruneisen_parameter": 2.1, "slope_cm-1_per_GPa": 2.3, "kinetic_energy_and_motion": "In 100%"}, {"frequency_cm-1": 84, "symmetry": "Eu", "allowed_in": "infrared", "gruneisen_parameter": 2.2, "slope_cm-1_per_GPa": 2.4, "kinetic_energy_and_motion": "In 64%, Dy 29%"}, {"frequency_cm-1": 94, "symmetry": "A2u", "allowed_in": "infrared", "gruneisen_parameter": 2.1, "slope_cm-1_per_GPa": 2.5, "kinetic_energy_and_motion": "In 64%, Dy 36%"}, {"frequency_cm-1": 108, "symmetry": "Eu", "allowed_in": "infrared", "gruneisen_parameter": 1.4, "slope_cm-1_per_GPa": 2.0, "kinetic_energy_and_motion": "In 80%"}, {"frequency_cm-1": 122, "symmetry": "A2u", "allowed_in": "infrared", "gruneisen_parameter": 2.3, "slope_cm-1_per_GPa": 3.6, "kinetic_energy_and_motion": "In 45%, Dy 43%"}, {"frequency_cm-1": 133, "symmetry": "Eg", "allowed_in": "Raman", "gruneisen_parameter": 1.9, "slope_cm-1_per_GPa": 3.3, "kinetic_energy_and_motion": "In 100%"}, {"frequency_cm-1": 147, "symmetry": "Eu", "allowed_in": "infrared", "gruneisen_parameter": 1.8, "slope_cm-1_per_GPa": 3.4, "kinetic_energy_and_motion": "In 53%, Dy 35%"}, {"frequency_cm-1": 156, "symmetry": "B1g", "allowed_in": "Raman", "gruneisen_parameter": 1.2, "slope_cm-1_per_GPa": 2.5, "kinetic_energy_and_motion": "In 100%"}, {"frequency_cm-1": 170, "symmetry": "A1g", "allowed_in": "Raman", "gruneisen_parameter": 1.26, "slope_cm-1_per_GPa": 2.8, "kinetic_energy_and_motion": "In 100%"}, {"frequency_cm-1": 173, "symmetry": "A2u", "allowed_in": "infrared", "gruneisen_parameter": 2.28, "slope_cm-1_per_GPa": 5.0, "kinetic_energy_and_motion": "Co 81%, In 18%"}, {"frequency_cm-1": 198, "symmetry": "Eu", "allowed_in": "infrared", "gruneisen_parameter": 2.19, "slope_cm-1_per_GPa": 5.6, "kinetic_energy_and_motion": "Co 68%, In 30%"}], "bulk_modulus_GPa": 78, "percent_change_of_axes_for_1_percent_of_volume": {"a": 0.34, "c": 0.31}}, "ground_state": {"method": "r²SCAN", "program": "our DFT code", "energy_above_hull_meV_per_atom": 0, "magnetic_order_without_4f_moments": "none"}, "notes_on_the_results": {"notes": ["If it's really a metal, free electrons largely hide the infrared lines.", "A separate calculation of its harmonic spectrum, by frozen waves, found no imaginary mode at its own wavevectors."]}, "run_times": {"this_property": ["Our DFT code, r²SCAN relaxation in a fixed cell, 5 runs (7 atoms, 576 k-points): from 10 s (1 step) to 15 s (3 steps) on 16 vCPUs (Intel Xeon), summing to 59 s.", "Our DFT code, r²SCAN DFPT Γ-point phonons with their ground state, 3 runs (7 atoms, 576 k-points): 8.4 to 13 min each on 16 vCPUs (Intel Xeon), summing to 34 min.", "Together these used 9.2 vCPU-hours."]}}